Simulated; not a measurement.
{"formula": "Y10RhAl3", "space_group": "P6_3/mmc", "property": "surface energy and work function", "of": {"face": "(0 0 0 1)", "termination": "half a plane of Y, with 3 Y at 0.57 Å beneath it as cut"}, "method": {"name": "r²SCAN on a slab", "program": "dft", "known_error": "In our r²SCAN tests, work functions were 0.2 eV too low on average and up to 0.7 (37 faces of 16 crystals), and five elements' mean surface energies within 21% of measurement; compounds' are untested."}, "notes": ["The surface stress is rough: in our test on one face of a metal, it went from 0.8 to 1.9 N/m with the mesh and the thickness.", "The cut leaves half of one plane on each side, and a face that ends in a whole plane can have very different values.", "The cut breaks 26.1 Y–Y (3.51 to 3.65 Å) and 11.2 Y–Al (3.05 to 3.36 Å) bonds per nm², for the two new faces together.", "The slab is bare and stoichiometric. A learned potential (PET-OMat) chose its cut and starting positions, from which r²SCAN relaxed it. A reconstruction may have been missed, and no other thickness was tried."], "structure": {"cell": {"a": 9.647, "c": 9.589}, "sites": [["Y", "2a", 0, 0, 0], ["Y", "6h", 0.542, 0.084, 0.25], ["Y", "12k", 0.2072, 0.4144, 0.0599], ["Rh", "2c", "1/3", "2/3", 0.25], ["Al", "6h", 0.8867, 0.7734, 0.25]], "relaxed_in": "r²SCAN", "starting_structure": "a calculated one from the Materials Cloud three-dimensional crystals database, as copied in the data set Massive Atomic Diversity", "slab": {"atoms": 112, "thickness_A": 19.2, "surface_cell": {"a": 9.65, "b": 16.71, "gamma": 90.0}}}, "values": {"surface_energy_J_per_m2": 1.23, "work_function_eV": 2.89, "tensile_surface_stress_averaged_over_directions_N_per_m": 0.5, "outer_atoms_move_out_from_slab_middle_A": {"Y": -0.21}}, "ground_state": {"method": "r²SCAN", "program": "dft", "energy_above_hull_meV_per_atom": 2, "magnetic_order": "none"}, "notes_on_the_results": {"notes": ["Another cut of this face gives 1.25 J/m², as the mean of its two sides."]}, "run_times": {"this_property": ["The learned potential PET-OMat, first guess at the structure, which DFT may not use (28 atoms): 8 s on 4 vCPUs (Intel Xeon).", "The learned potential PET-OMat, screening and relaxations of candidate slabs, 3 runs (at most 112 atoms): from 62 s (1 face) to 3.7 min (13 faces) on 16 vCPUs, summing to 8.0 min.", "r²SCAN relaxation in a fixed cell, 7 runs (cell with vacuum): from 45 s (56 atoms, 16 k-points, 6 steps) to 6.7 min (112 atoms, 12 k-points, 6 steps) on 16 vCPUs, summing to 24 min.", "r²SCAN single point, 13 runs: from 14 s (28 atoms, 252 k-points) to 7.5 min (112 atoms, 12 k-points, cell with vacuum) on 16 vCPUs, summing to 38 min.", "Together these used 19 vCPU-hours.", "These runs were for 7 cuts of its faces together."]}}